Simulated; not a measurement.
{"formula": "Rb2Al2O(AsO4)2", "space_group": "P-1", "property": "effective masses", "method": {"name": "r²SCAN without spin–orbit coupling or phonons, as the bare bands' conductivity masses, averaged over each edge's carriers at 300 K", "program": "The DFT code and BoltzTraP2 26.3.1", "known_error": "We have no test on bands as narrow as its holes', whose masses depend strongly on the functional, and whose real carriers often hop as small polarons, while in our tests the electrons' masses of 12 semiconductors were 8% off HSE06's."}, "notes": ["A carrier's mass is the harmonic mean over directions.", "The distance to the next band is the least at one k-point, among the states within 0.1 eV of the edge.", "Coordinates of k are in the reciprocal axes of the conventional cell.", "The remaining notes are on the crystal's structure and ground state.", "The gap in r²SCAN is typically 20 to 30% too narrow, by our tests."], "caution": "The crystal's structure or ground state is in some doubt; see the notes after the results.", "structure": {"cell": {"a": 4.954, "b": 7.191, "c": 7.826, "alpha": 96.04, "beta": 107.45, "gamma": 108.18}, "sites": [["Rb", "2i", 0.2059, 0.8093, 0.6567], ["Al", "2i", 0.174, 0.2344, 0.9774], ["As", "2i", 0.3761, 0.6558, 0.2365], ["O", "1a", 0, 0, 0], ["O", "2i", 0.0313, 0.6775, 0.2008], ["O", "2i", 0.3023, 0.4048, 0.1913], ["O", "2i", 0.3919, 0.2261, 0.5549], ["O", "2i", 0.496, 0.7564, 0.0722]], "relaxed_in": "r²SCAN", "starting_structure": "a calculated one from the Open Quantum Materials Database"}, "values": {"electron_mass_mₑ": 0.5, "electron_masses_by_direction_mₑ": {"at 10° from a": 0.48, "at 22° from [111]": 0.49, "at 16° from [01−1]": 0.53}, "electron_density_of_states_mass_mₑ": 0.49, "effective_density_of_conduction_states_at_300_K_per_cm3": 8.7e+18, "conduction_bottom_at": "Γ", "distance_to_the_next_conduction_band_eV": 1.88, "hole_mass_mₑ": 8.3, "hole_masses_by_direction_mₑ": {"at 16° from b": 6.2, "at 13° from a": 8.2, "at 14° from the normal to the ab plane": 13}, "hole_density_of_states_mass_mₑ": 9.9, "effective_density_of_valence_states_at_300_K_per_cm3": 7.9e+20, "valence_top_at": "zone-boundary point k = (−0.5, 0.5, 0.5)", "distance_to_the_next_valence_band_eV": 0.0}, "ground_state": {"method": "r²SCAN", "program": "dft", "energy_above_hull_meV_per_atom": 21, "magnetic_order": "none"}, "notes_on_the_results": {"notes": ["The remaining notes are on the crystal's structure and ground state.", "The crystal lies 21 meV per atom above another structure of this formula, one built by analogy with a form of Rb₂Cr₂As₂O₉, in space group Pnma."]}, "run_times": {"this_property": ["r²SCAN single point with band energies, 5 runs (15 atoms, 45 k-points): from 6 s (bands at 136 k-points) to 21 s (bands at 265 k-points) on 16 vCPUs, summing to 53 s.", "BoltzTraP2, band interpolation and Boltzmann transport (15 atoms, 7 bands, 665 irreducible k-points): 15 s on 4 vCPUs (AMD EPYC).", "Together these used 15 vCPU-minutes."]}}